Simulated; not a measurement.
{"material": "amorphous SiO₂/largely crystalline HfO₂ with an oxide layer of 75% Ga and 25% La", "family": "dipole layers between amorphous silica and largely crystalline hafnia", "design": {"dopant": "Ga", "codopant": "La", "share": 25}, "added_cations_1e14_per_cm2": {"Ga": 5.44, "La": 1.81}, "method": "Learned potentials made this structure. NEP89 quenched the two films, and PET-MAD relaxed them, and then, with every mass set to 25 u, melted the middle of the stack at 5000 K, held it at 3200 K for 4.5 ps, cooled it to 1400 K in 9 ps and then to 100 K, and relaxed it. r²SCAN at 500 eV (PAW, Γ point, dipole correction) then relaxed it for up to 12 steps, towards 0.12 eV/Å. Atoms tagged 0 stayed where the potentials put them, and those tagged 2 moved as one body. The undoped stacks' and crystalline oxides' values were calculated beforehand in the DFT code, with the same PAW files. A threshold shift is the vacuum step of a blank, which is the same stack with a layer of HfO₂, less this stack's.", "check_against_measurements": "This method missed its check: for six elements, differences between mean shifts were 0.32 V off, where 0.25 was allowed and predicting no change gives 0.44. That supports a large change's direction, and not its size. The other quantities are unchecked. No measured shift was compared for Ga.", "limits": "There is no silicon channel, gate metal or fixed charge, and the layer was put at the interface by hand. The potentials have no explicit long-range electrostatics. PET-MAD's energies favour large dipoles more than r²SCAN's do, so it probably exaggerates differences between layers. The slab's free faces can set its gap. The melt's height is fixed by an assumed volume for each oxide, which the added thickness mostly repeats.", "note": "This is one small glass. Its step scatters from glass to glass by 0.6 to 1.2 V, depending on the layer, so only the mean of many is a prediction. A state's shares are as the DFT code divides it among the atoms, and another division would give other shares.", "zero_of_the_shifts": "The blank only adds HfO₂ to HfO₂, which should shift nothing, yet its vacuum step lies 0.26 ± 0.05 V from that of the stack with no layer, for an unknown cause. So the zero of these shifts is unsure by about that much, and those from the blank were mostly more negative than the measured ones. This layer's mean shift is negative from the blank and positive from the stack with no layer, so the calculation doesn't show which way it moves a threshold.", "threshold_shift_of_all_cells_V": {"mean": -0.151, "standard_error": 0.07, "cells": 128, "mean_from_the_stack_with_no_layer": 0.114}, "r2SCAN": {"vacuum_step_hafnia_less_silica_eV": -1.893, "slab_gap_eV": 4.107, "highest_filled_state_shares": {"O": 0.96, "Si": 0.02, "Hf": 0.01, "La": 0.01, "Ga": 0.0}, "lowest_empty_state_shares": {"O": 0.43, "Si": 0.0, "Hf": 0.53, "La": 0.01, "Ga": 0.03}, "threshold_shift_V": 0.748, "largest_force_left_eV_per_angstrom": 0.075, "dopants": {"Ga": {"effective_coordination_number": 3.94, "oxygen_bond_angstrom": 1.862, "share_of_its_oxygens_on_Si": 0.42, "share_of_its_oxygens_on_Hf": 0.63}, "La": {"effective_coordination_number": 3.09, "oxygen_bond_angstrom": 2.325, "share_of_its_oxygens_on_Si": 0.5, "share_of_its_oxygens_on_Hf": 0.62}}, "Si_O_Si_bridges": 42, "oxygens_on_one_Si": 12, "O_O_bonds": 0}, "structure_from_the_learned_potentials": {"cell_angstrom": [10.5, 10.5, 29.0], "elements": "O O O O O O O O O Si O O Si Si O Si Si Si O O O O O O O Si O O O O O Si O O O O O O O O O O Si Si Si O Si O O O Si O O O Si Si O O Si Si Si O Si O Si Si O O Si O Si Si O Hf O O Hf Hf Hf O O Hf Hf O O O O Hf O O O O Hf Hf Hf Hf Hf O O O O Hf Hf O O O Hf O Hf O O O Hf Hf O O Hf O O Hf O Hf O O O Hf Hf O O O O O O Hf O O O O O O O O O O La O La Ga O O Ga O O Ga O O Ga Ga O Ga O O O O", "tags": "01101110110101000101001000100111001000011100110111111101000100000100111121112212122111121122111111222112222212221121222222121221111122122212111111111111111111111111", "positions_angstrom": [[2.528, 2.356, 7.92], [2.395, 8.261, 11.09], [7.554, 2.273, 10.094], [9.384, 2.866, 5.647], [0.313, 9.886, 15.679], [9.53, 7.926, 16.47], [7.828, 10.19, 10.339], [5.701, 1.542, 8.305], [3.299, 4.117, 10.992], [2.42, 8.762, 9.537], [9.777, 0.232, 5.916], [8.423, 7.62, 9.926], [1.121, 2.605, 8.694], [8.258, 1.12, 10.99], [4.651, 5.591, 5.377], [5.046, 5.304, 8.531], [5.757, 1.38, 6.692], [0.587, 0.043, 10.837], [10.267, 6.33, 7.732], [7.866, 4.261, 16.017], [6.161, 8.542, 8.034], [0.676, 4.146, 8.537], [3.809, 9.278, 13.097], [8.3, 8.687, 6.365], [2.06, 7.514, 8.518], [2.782, 2.344, 6.301], [2.948, 2.38, 12.58], [6.246, 7.569, 5.592], [6.214, 5.723, 7.499], [10.162, 9.194, 10.874], [1.534, 10.166, 9.521], [8.736, 6.403, 10.976], [2.756, 3.814, 5.613], [6.211, 10.37, 6.218], [5.152, 2.168, 10.989], [10.495, 1.789, 7.852], [9.468, 9.701, 8.371], [2.093, 6.323, 6.208], [4.251, 1.66, 6.079], [3.92, 9.142, 9.09], [1.441, 2.347, 10.273], [7.34, 6.095, 11.78], [6.706, 8.83, 6.538], [8.045, 3.649, 6.233], [2.315, 9.092, 12.51], [5.053, 3.984, 13.069], [3.29, 5.213, 6.196], [7.681, 1.144, 12.514], [6.08, 5.728, 14.6], [4.831, 6.633, 9.419], [4.859, 4.578, 14.625], [5.664, 4.033, 9.321], [8.767, 0.231, 17.821], [5.779, 8.58, 10.819], [1.117, 7.121, 7.246], [4.277, 3.161, 11.927], [1.428, 1.684, 5.652], [7.371, 4.934, 5.405], [9.78, 4.975, 8.498], [1.982, 3.268, 11.517], [6.162, 5.963, 5.894], [6.855, 2.518, 6.257], [9.676, 9.382, 6.8], [8.59, 4.231, 7.673], [10.389, 1.69, 6.22], [5.24, 8.22, 9.343], [3.717, 4.89, 7.726], [0.492, 8.458, 6.555], [8.003, 0.653, 14.068], [9.238, 5.202, 10.001], [6.005, 2.485, 9.612], [8.943, 9.134, 9.805], [3.538, 9.023, 23.623], [7.697, 6.519, 16.306], [3.515, 2.414, 19.116], [6.09, 5.438, 17.653], [1.789, 2.623, 23.193], [1.789, 7.872, 23.19], [10.332, 4.282, 17.982], [7.041, 6.582, 23.559], [0.034, 0.235, 19.923], [3.538, 5.208, 22.092], [5.289, 7.871, 23.191], [8.919, 5.791, 17.813], [0.342, 2.726, 19.17], [9.038, 4.372, 13.618], [7.078, 5.335, 20.053], [0.042, 10.458, 22.092], [3.833, 7.596, 18.838], [9.866, 6.683, 12.119], [0.037, 3.773, 23.616], [5.288, 9.338, 21.803], [1.862, 1.379, 19.472], [5.049, 1.184, 19.38], [5.328, 6.279, 19.379], [10.391, 9.377, 17.673], [10.022, 8.298, 14.538], [9.025, 8.487, 18.96], [0.04, 6.584, 23.559], [3.54, 1.333, 23.565], [1.79, 4.087, 21.801], [7.144, 9.352, 18.29], [3.242, 9.201, 17.707], [8.791, 9.342, 21.799], [1.791, 1.36, 21.611], [8.792, 6.613, 21.605], [8.789, 2.621, 23.186], [0.04, 9.025, 23.617], [8.946, 1.462, 19.425], [7.036, 3.771, 23.612], [5.286, 1.359, 21.605], [7.04, 1.332, 23.556], [8.593, 6.668, 19.588], [1.986, 6.542, 19.347], [5.289, 6.61, 21.607], [8.441, 3.205, 18.497], [5.287, 2.622, 23.186], [8.788, 4.09, 21.798], [8.794, 1.362, 21.603], [0.038, 5.207, 22.091], [1.792, 6.609, 21.607], [7.039, 10.455, 22.09], [1.408, 8.347, 18.628], [3.539, 3.774, 23.618], [3.558, 5.363, 19.972], [7.038, 5.207, 22.091], [3.539, 10.456, 22.096], [0.048, 5.626, 19.849], [3.427, 5.222, 14.978], [6.711, 7.802, 19.499], [1.679, 0.268, 17.73], [3.431, 10.492, 19.946], [1.792, 9.336, 21.799], [8.79, 7.874, 23.187], [7.089, 0.439, 19.877], [3.539, 6.582, 23.562], [0.039, 1.332, 23.562], [5.286, 4.088, 21.796], [3.707, 0.636, 16.017], [7.04, 9.023, 23.616], [1.539, 5.562, 17.59], [8.317, 6.957, 14.441], [5.188, 10.047, 18.124], [0.613, 6.248, 14.767], [5.954, 8.806, 12.905], [5.204, 3.328, 15.578], [1.635, 1.14, 15.345], [6.863, 3.72, 17.49], [0.89, 4.061, 12.314], [1.565, 0.061, 12.135], [5.312, 1.523, 15.955], [8.502, 9.603, 13.906], [6.551, 0.655, 14.835], [0.107, 5.398, 13.206], [9.89, 1.19, 10.919], [6.0, 2.068, 17.696], [9.178, 3.333, 15.156], [7.583, 5.52, 13.481], [1.262, 8.484, 13.547], [2.177, 6.277, 15.831], [2.827, 7.961, 16.279], [0.192, 3.315, 16.241], [9.152, 1.58, 14.712], [6.775, 8.184, 16.74]]}, "structure_after_r2SCAN": {"cell_angstrom": [10.5, 10.5, 29.0], "elements": "O O O O O O O O O Si O O Si Si O Si Si Si O O O O O O O Si O O O O O Si O O O O O O O O O O Si Si Si O Si O O O Si O O O Si Si O O Si Si Si O Si O Si Si O O Si O Si Si O Hf O O Hf Hf Hf O O Hf Hf O O O O Hf O O O O Hf Hf Hf Hf Hf O O O O Hf Hf O O O Hf O Hf O O O Hf Hf O O Hf O O Hf O Hf O O O Hf Hf O O O O O O Hf O O O O O O O O O O La O La Ga O O Ga O O Ga O O Ga Ga O Ga O O O O", "tags": "01101110110101000101001000100111001000011100110111111101000100000100111121112212122111121122111111222112222212221121222222121221111122122212111111111111111111111111", "positions_angstrom": [[2.528, 2.356, 7.92], [2.39, 8.138, 11.032], [7.584, 2.308, 10.03], [9.384, 2.866, 5.647], [0.078, 9.584, 15.206], [9.2, 7.696, 16.022], [7.767, 10.2, 10.189], [5.701, 1.542, 8.305], [3.219, 4.026, 10.891], [2.439, 8.738, 9.531], [9.777, 0.232, 5.916], [8.3, 7.587, 9.802], [1.121, 2.605, 8.694], [8.202, 1.087, 10.901], [4.651, 5.591, 5.377], [5.046, 5.304, 8.531], [5.757, 1.38, 6.692], [0.5, -0.093, 10.876], [10.267, 6.33, 7.732], [7.539, 3.945, 15.493], [6.161, 8.542, 8.034], [0.676, 4.146, 8.537], [3.65, 9.06, 13.166], [8.3, 8.687, 6.365], [2.06, 7.514, 8.518], [2.782, 2.344, 6.301], [2.934, 2.263, 12.463], [6.246, 7.569, 5.592], [6.214, 5.723, 7.499], [10.045, 9.085, 10.857], [1.503, 10.106, 9.598], [8.536, 6.36, 10.846], [2.756, 3.814, 5.613], [6.211, 10.37, 6.218], [5.113, 2.045, 10.843], [10.495, 1.789, 7.852], [9.468, 9.701, 8.371], [2.093, 6.323, 6.208], [4.251, 1.66, 6.079], [3.931, 9.156, 9.11], [1.366, 2.264, 10.252], [7.116, 5.93, 11.506], [6.706, 8.83, 6.538], [8.045, 3.649, 6.233], [2.221, 8.828, 12.495], [5.091, 3.88, 12.806], [3.29, 5.213, 6.196], [7.525, 1.133, 12.365], [5.796, 5.584, 14.357], [4.813, 6.638, 9.404], [4.609, 4.4, 14.342], [5.657, 4.039, 9.336], [8.537, -0.056, 17.312], [5.783, 8.532, 10.86], [1.117, 7.121, 7.246], [4.233, 3.033, 11.74], [1.428, 1.684, 5.652], [7.371, 4.934, 5.405], [9.78, 4.975, 8.498], [1.931, 3.179, 11.467], [6.162, 5.963, 5.894], [6.855, 2.518, 6.257], [9.676, 9.382, 6.8], [8.59, 4.231, 7.673], [10.389, 1.69, 6.22], [5.254, 8.225, 9.372], [3.717, 4.89, 7.726], [0.492, 8.458, 6.555], [7.764, 0.404, 13.81], [9.219, 5.172, 9.985], [6.031, 2.489, 9.564], [8.855, 9.095, 9.746], [3.325, 8.68, 23.089], [7.396, 6.248, 15.876], [3.304, 2.102, 18.664], [5.847, 5.15, 17.158], [1.576, 2.28, 22.658], [1.577, 7.528, 22.656], [10.153, 4.018, 17.509], [6.828, 6.239, 23.025], [-0.188, -0.086, 19.399], [3.325, 4.864, 21.558], [5.076, 7.528, 22.657], [8.698, 5.47, 17.3], [0.125, 2.413, 18.658], [8.756, 4.075, 13.174], [6.856, 5.012, 19.524], [-0.17, 10.115, 21.558], [3.62, 7.318, 18.353], [9.63, 6.647, 12.038], [-0.176, 3.43, 23.082], [5.075, 8.995, 21.269], [1.641, 1.084, 18.958], [4.842, 0.874, 18.891], [5.089, 5.992, 18.866], [10.17, 9.098, 17.2], [9.753, 7.988, 14.099], [8.81, 8.191, 18.49], [-0.173, 6.241, 23.025], [3.328, 0.99, 23.031], [1.577, 3.744, 21.267], [6.943, 9.058, 17.751], [3.036, 8.98, 17.222], [8.579, 8.999, 21.265], [1.579, 1.017, 21.077], [8.58, 6.27, 21.071], [8.576, 2.278, 22.651], [-0.173, 8.682, 23.082], [8.735, 1.155, 18.906], [6.824, 3.428, 23.078], [5.073, 1.016, 21.071], [6.828, 0.989, 23.022], [8.375, 6.363, 19.067], [1.796, 6.282, 18.849], [5.076, 6.267, 21.073], [8.254, 2.916, 17.999], [5.075, 2.278, 22.652], [8.576, 3.747, 21.264], [8.582, 1.019, 21.069], [-0.174, 4.864, 21.556], [1.579, 6.266, 21.073], [6.827, 10.112, 21.556], [1.191, 8.063, 18.131], [3.326, 3.431, 23.084], [3.345, 5.052, 19.454], [6.826, 4.864, 21.556], [3.326, 10.113, 21.562], [-0.164, 5.311, 19.343], [3.161, 5.058, 14.496], [6.515, 7.476, 18.931], [1.416, -0.01, 17.24], [3.202, 10.158, 19.406], [1.579, 8.992, 21.265], [8.578, 7.531, 22.653], [6.885, 0.109, 19.372], [3.326, 6.239, 23.028], [-0.173, 0.989, 23.028], [5.074, 3.745, 21.262], [3.467, 0.336, 15.722], [6.827, 8.68, 23.082], [1.358, 5.28, 17.131], [7.992, 6.663, 14.028], [5.006, 9.753, 17.649], [0.246, 5.971, 14.543], [5.788, 8.373, 13.033], [4.785, 3.075, 15.226], [1.393, 0.86, 14.852], [6.683, 3.453, 17.07], [0.829, 3.89, 12.311], [1.422, -0.158, 12.237], [5.03, 1.274, 15.583], [8.196, 9.351, 13.538], [6.305, 0.36, 14.557], [-0.205, 5.179, 12.958], [9.844, 1.084, 10.984], [5.796, 1.817, 17.278], [8.936, 3.049, 14.732], [7.225, 5.149, 13.139], [1.135, 8.046, 13.344], [1.91, 6.072, 15.393], [2.636, 7.707, 15.834], [-0.018, 3.1, 15.753], [8.935, 1.256, 14.521], [6.471, 7.948, 16.175]]}, "run_times": ["melt and quench of 2 cells with the learned potential PET-MAD, 64 runs (164 atoms): 2,254 to 5,695 s each on 4 vCPUs (AMD EPYC, Intel Xeon).", "r²SCAN relaxation, 128 runs (164 atoms): 129 to 1,368 s each on 16 vCPUs (AMD EPYC, Intel Xeon).", "HSE06 single point, 4 runs (164 atoms): 398 to 776 s each on 16 vCPUs (AMD EPYC)."]}